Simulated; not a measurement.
{"formula": "La4CuO7", "space_group": "C2/m", "property": "band gap and magnetic moments under pressure", "method": {"name": "r²SCAN, from cells of slightly less and more volume with the shape and atoms relaxed, at 0 K", "program": "dft", "known_error": "In our tests of r²SCAN on nine mostly stiff crystals without moments, the gap's dE/d ln V was on average 1.0 eV from the measured one and its dE/dP 7 meV per GPa, though a soft crystal's error per GPa can be many times that, and those tests say nothing of a magnet's slopes."}, "notes": ["The remaining notes are on the crystal's structure and ground state.", "r²SCAN can choose the wrong magnetic order, or give one to a crystal that really has none."], "caution": "Some of these results are doubtful; see the notes after them.", "structure": {"cell": {"a": 13.371, "b": 4.047, "c": 9.22, "beta": 133.11}, "sites": [["La", "4i", 0.2551, 0, 0.8481], ["La", "4i", 0.4176, 0, 0.6185], ["Cu", "2a", 0, 0, 0], ["O", "2b", 0, 0.5, 0], ["O", "4i", 0.0823, 0, 0.8941], ["O", "4i", 0.2046, 0, 0.5559], ["O", "4i", 0.3669, 0, 0.2988]], "relaxed_in": "r²SCAN", "starting_structure": "a calculated one, made by putting other elements into a structure from the Materials Project or the Crystallography Open Database and relaxing it with the learned potential PET-OMat"}, "values": {"gap_slope_with_pressure_meV_per_GPa": -0.7, "gap_slope_with_log_volume_eV": 0.09, "least_direct_gap_slope_with_log_volume_eV": -0.06, "log_moment_slope_with_log_volume": 0.29, "hydrostatic_bulk_modulus_GPa": 123}, "ground_state": {"method": "r²SCAN", "program": "dft", "energy_above_hull_meV_per_atom": 0, "band_gap_eV": 1.06, "magnetic_order": "antiferromagnetic"}, "notes_on_the_results": {"notes": ["With 2% less and more volume (steps of 0.02 in ln V), and the shape and atoms relaxed, in the same magnetic order, the pressure changes by +2.59 and −2.34 GPa, which is a bulk modulus of 123 GPa. Each 1% of volume changes a by 0.18%, b by 0.24% and c by 0.48%, and the angles too.", "The r²SCAN gap changes by −1 meV when squeezed and by +2 meV when stretched, so dE/d ln V is 0.09 eV and dE/dP is −0.7 meV per GPa.", "The least direct gap changes by +1 meV when squeezed and by −1 meV when stretched, so its dE/d ln V is −0.06 eV and its dE/dP is 0.5 meV per GPa.", "The integral of the spin density's size, which is 0.06 μB per atom, changes by −0.57% when squeezed and by +0.60% when stretched, so d ln m/d ln V is 0.29.", "A slope of under 1 eV in the volume is within the method's error, so even its sign is unsure.", "The remaining notes are on the crystal's structure and ground state.", "Without a U, the gap in r²SCAN of a compound with moments on an open d shell can be several times too narrow."]}, "run_times": {"this_property": ["r²SCAN relaxation in a fixed cell, 9 runs (24 atoms, 112 k-points, spin-polarised): from 2.2 min to 5.8 min (both of those: 7 steps) on 16 vCPUs, summing to 36 min.", "r²SCAN single point with band energies, 3 runs (24 atoms, 112 k-points, spin-polarised): from 45 s (bands at 74 k-points) to 62 s (bands at 53 k-points) on 16 vCPUs (AMD EPYC), summing to 2.6 min.", "Together these used 10 vCPU-hours."]}}